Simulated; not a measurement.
{"series": "HfO2 with 2 Sn on cation sites, in a cell of 32 formula units, as a (001) film", "what_changes": "the strain", "about": "These values are gathered from the members' own records, and the series may have further members that aren't given here. A pair of members is compared in the methods that have both. The methods disagree on it if two put it in opposite orders, each by more than any stated margin, and it's otherwise too close to tell if one is within that margin. Signs are counted likewise. A percentage is null where the mean size is within the margin. Agreement between methods doesn't show that they're right.", "quantities": [{"quantity": "the monoclinic (P2₁/c) phase's energy over that of the polar phase in the film's named orientation, in meV per formula unit", "methods_and_checks": ["DFT, from structures that the learned potential PET-MAD proposed. Each semilocal functional has its own relaxations, and any other method is a single point on those of r²SCAN+rVV10. A film is a bulk cell, strained from its own composition's stress-free polar phase. This phase takes its lowest orientation on that plane in r²SCAN+rVV10, while the polar one that it's set against isn't turned. The other methods mostly keep that orientation, which needn't be their lowest. The nearest checks against measurements follow, for r²SCAN+rVV10. The tetragonal phase's energy over the monoclinic's at 0 K, against the heats of that change in hot HfO2 and ZrO2: 28% too high on 2 values (mark 30%); the change is 98% off. This missed our marks. Whether the dopants with which one lab found a high remanent polarisation (Y, La, Sr, Ba, Nd, Sm and Er) favour polar over monoclinic HfO2, at 6.25%, more than those with a low one (Al, Ga, In, Mg, Co and Ni): 42 of 42 pairs go the right way. This met our marks. The order within either group wasn't tested. Which way HfO2's phases move with more Y, Sr, Ba, Mg or Ce, against experiment: 5 of 6 go the right way. This met our marks. The wrong one is Mg's."], "members": [{"member": "-2%", "r²SCAN+rVV10": -32.9, "r²SCAN": -48.9, "PBEsol": -47.5, "LDA": -36.4, "HSE06": -54.5}, {"member": "0%", "r²SCAN+rVV10": -33.2, "r²SCAN": -46.6, "PBEsol": -48.3, "LDA": -38.9, "HSE06": -52.2}, {"member": "2%", "r²SCAN+rVV10": -70.7, "r²SCAN": -87.1, "PBEsol": -85.5, "LDA": -76.6, "HSE06": -86.5}], "agreement": {"margin": 2.0, "all methods": {"on_each_member's_sign": {"agree": 3, "disagree": 0}, "on_each_pair's_order": {"agree": 2, "disagree": 1}}, "r²SCAN against r²SCAN+rVV10": {"on_each_member's_sign": {"agree": 3, "disagree": 0}, "on_each_pair's_order": {"agree": 2, "disagree": 0, "too_close_to_tell": 1}, "mean_difference": -15.3, "mean_absolute_difference_as_percent_of_the_mean_size": 33.5, "mean_absolute_difference_in_changes_between_members_as_percent_of_their_mean_size": 7.9}, "PBEsol against r²SCAN+rVV10": {"on_each_member's_sign": {"agree": 3, "disagree": 0}, "on_each_pair's_order": {"agree": 2, "disagree": 0, "too_close_to_tell": 1}, "mean_difference": -14.8, "mean_absolute_difference_as_percent_of_the_mean_size": 32.5, "mean_absolute_difference_in_changes_between_members_as_percent_of_their_mean_size": 1.3}, "LDA against r²SCAN+rVV10": {"on_each_member's_sign": {"agree": 3, "disagree": 0}, "on_each_pair's_order": {"agree": 2, "disagree": 0, "too_close_to_tell": 1}, "mean_difference": -5.03, "mean_absolute_difference_as_percent_of_the_mean_size": 11.0, "mean_absolute_difference_in_changes_between_members_as_percent_of_their_mean_size": 6.3}, "HSE06 against r²SCAN+rVV10": {"on_each_member's_sign": {"agree": 3, "disagree": 0}, "on_each_pair's_order": {"agree": 2, "disagree": 0, "too_close_to_tell": 1}, "mean_difference": -18.8, "mean_absolute_difference_as_percent_of_the_mean_size": 41.2, "mean_absolute_difference_in_changes_between_members_as_percent_of_their_mean_size": 15.3}}}, {"quantity": "the tetragonal (P4₂/nmc) phase's energy over that of the polar phase in the film's named orientation, in meV per formula unit", "methods_and_checks": ["DFT, from structures that the learned potential PET-MAD proposed. Each semilocal functional has its own relaxations, and any other method is a single point on those of r²SCAN+rVV10. A film is a bulk cell, strained from its own composition's stress-free polar phase. This phase takes its lowest orientation on that plane in r²SCAN+rVV10, while the polar one that it's set against isn't turned. The other methods mostly keep that orientation, which needn't be their lowest. The nearest checks against measurements follow, for r²SCAN+rVV10. The tetragonal phase's energy over the monoclinic's at 0 K, against the heats of that change in hot HfO2 and ZrO2: 28% too high on 2 values (mark 30%); the change is 98% off. This missed our marks. Whether the dopants with which one lab found a high remanent polarisation (Y, La, Sr, Ba, Nd, Sm and Er) favour polar over monoclinic HfO2, at 6.25%, more than those with a low one (Al, Ga, In, Mg, Co and Ni): 42 of 42 pairs go the right way. This met our marks. The order within either group wasn't tested. Which way HfO2's phases move with more Y, Sr, Ba, Mg or Ce, against experiment: 5 of 6 go the right way. This met our marks. The wrong one is Mg's."], "members": [{"member": "-2%", "note": "Its own record lists a doubt. The cell that is listed as tetragonal is so only on average. It has distorted with the cell's own period, and only 40% of the Hf and Zr that could have eight bonds keep them. An undistorted tetragonal phase would lie higher.", "r²SCAN+rVV10": 63.1, "r²SCAN": 58.9, "PBEsol": 55.5, "LDA": 57.4, "HSE06": 44.7}, {"member": "0%", "note": "Its own record lists a doubt. The cell that is listed as tetragonal is so only on average. It has distorted with the cell's own period, and only 40% of the Hf and Zr that could have eight bonds keep them. An undistorted tetragonal phase would lie higher.", "r²SCAN+rVV10": 72.0, "r²SCAN": 67.1, "PBEsol": 66.1, "LDA": 69.2, "HSE06": 60.6}, {"member": "2%", "note": "No value, as the tetragonal phase distorted past our own limits for counting it as that phase."}], "agreement": {"margin": 2.0, "all methods": {"on_each_member's_sign": {"agree": 2, "disagree": 0}, "on_each_pair's_order": {"agree": 1, "disagree": 0}}, "r²SCAN against r²SCAN+rVV10": {"on_each_member's_sign": {"agree": 2, "disagree": 0}, "on_each_pair's_order": {"agree": 1, "disagree": 0}, "mean_difference": -4.55, "mean_absolute_difference_as_percent_of_the_mean_size": 6.7, "mean_absolute_difference_in_changes_between_members_as_percent_of_their_mean_size": 7.9}, "PBEsol against r²SCAN+rVV10": {"on_each_member's_sign": {"agree": 2, "disagree": 0}, "on_each_pair's_order": {"agree": 1, "disagree": 0}, "mean_difference": -6.75, "mean_absolute_difference_as_percent_of_the_mean_size": 10.0, "mean_absolute_difference_in_changes_between_members_as_percent_of_their_mean_size": 19.1}, "LDA against r²SCAN+rVV10": {"on_each_member's_sign": {"agree": 2, "disagree": 0}, "on_each_pair's_order": {"agree": 1, "disagree": 0}, "mean_difference": -4.25, "mean_absolute_difference_as_percent_of_the_mean_size": 6.3, "mean_absolute_difference_in_changes_between_members_as_percent_of_their_mean_size": 32.6}, "HSE06 against r²SCAN+rVV10": {"on_each_member's_sign": {"agree": 2, "disagree": 0}, "on_each_pair's_order": {"agree": 1, "disagree": 0}, "mean_difference": -14.9, "mean_absolute_difference_as_percent_of_the_mean_size": 22.1, "mean_absolute_difference_in_changes_between_members_as_percent_of_their_mean_size": 78.7}}}, {"quantity": "the best-oriented polar phase's energy over that of the polar phase in the film's named orientation, in meV per formula unit", "methods_and_checks": ["DFT, from structures that the learned potential PET-MAD proposed. Each semilocal functional has its own relaxations, and any other method is a single point on those of r²SCAN+rVV10. A film is a bulk cell, strained from its own composition's stress-free polar phase. This phase takes its lowest orientation on that plane in r²SCAN+rVV10, while the polar one that it's set against isn't turned. The other methods mostly keep that orientation, which needn't be their lowest. The nearest checks against measurements follow, for r²SCAN+rVV10. The tetragonal phase's energy over the monoclinic's at 0 K, against the heats of that change in hot HfO2 and ZrO2: 28% too high on 2 values (mark 30%); the change is 98% off. This missed our marks. Whether the dopants with which one lab found a high remanent polarisation (Y, La, Sr, Ba, Nd, Sm and Er) favour polar over monoclinic HfO2, at 6.25%, more than those with a low one (Al, Ga, In, Mg, Co and Ni): 42 of 42 pairs go the right way. This met our marks. The order within either group wasn't tested. Which way HfO2's phases move with more Y, Sr, Ba, Mg or Ce, against experiment: 5 of 6 go the right way. This met our marks. The wrong one is Mg's."], "members": [{"member": "-2%", "r²SCAN+rVV10": -22.7, "r²SCAN": -20.1, "PBEsol": -21.7, "LDA": -23.5, "HSE06": -33.6}, {"member": "0%", "r²SCAN+rVV10": 0.0, "r²SCAN": 0.0, "PBEsol": 0.0, "LDA": 0.0, "HSE06": 0.0}, {"member": "2%", "r²SCAN+rVV10": -14.0, "r²SCAN": -14.2, "PBEsol": -12.7, "LDA": -12.5, "HSE06": -10.9}], "agreement": {"margin": 2.0, "all methods": {"on_each_member's_sign": {"agree": 2, "disagree": 0, "too_close_to_tell": 1}, "on_each_pair's_order": {"agree": 3, "disagree": 0}}, "r²SCAN against r²SCAN+rVV10": {"on_each_member's_sign": {"agree": 2, "disagree": 0, "too_close_to_tell": 1}, "on_each_pair's_order": {"agree": 3, "disagree": 0}, "mean_difference": 0.8, "mean_absolute_difference_as_percent_of_the_mean_size": 7.6, "mean_absolute_difference_in_changes_between_members_as_percent_of_their_mean_size": 12.3}, "PBEsol against r²SCAN+rVV10": {"on_each_member's_sign": {"agree": 2, "disagree": 0, "too_close_to_tell": 1}, "on_each_pair's_order": {"agree": 3, "disagree": 0}, "mean_difference": 0.767, "mean_absolute_difference_as_percent_of_the_mean_size": 6.3, "mean_absolute_difference_in_changes_between_members_as_percent_of_their_mean_size": 5.7}, "LDA against r²SCAN+rVV10": {"on_each_member's_sign": {"agree": 2, "disagree": 0, "too_close_to_tell": 1}, "on_each_pair's_order": {"agree": 3, "disagree": 0}, "mean_difference": 0.233, "mean_absolute_difference_as_percent_of_the_mean_size": 6.3, "mean_absolute_difference_in_changes_between_members_as_percent_of_their_mean_size": 10.1}, "HSE06 against r²SCAN+rVV10": {"on_each_member's_sign": {"agree": 2, "disagree": 0, "too_close_to_tell": 1}, "on_each_pair's_order": {"agree": 3, "disagree": 0}, "mean_difference": -2.6, "mean_absolute_difference_as_percent_of_the_mean_size": 38.1, "mean_absolute_difference_in_changes_between_members_as_percent_of_their_mean_size": 61.7}}}, {"quantity": "the polar phase's gap, in eV", "methods_and_checks": ["DFT, from structures that the learned potential PET-MAD proposed. Each semilocal functional has its own relaxations, and any other method is a single point on those of r²SCAN+rVV10. A film is a bulk cell, strained from its own composition's stress-free polar phase. The gap counts a defect's level. The nearest checks against measurements follow. The HSE06 gap, against a film of Hf0.5Zr0.5O2: 6% too high on 1 value (mark 10%). This met our marks."], "members": [{"member": "-2%", "r²SCAN+rVV10": 4.62, "r²SCAN": 4.59, "PBEsol": 3.89, "LDA": 3.93, "HSE06": 5.73}, {"member": "0%", "r²SCAN+rVV10": 4.47, "r²SCAN": 4.46, "PBEsol": 3.76, "LDA": 3.82, "HSE06": 5.58}, {"member": "2%", "r²SCAN+rVV10": 4.44, "r²SCAN": 4.5, "PBEsol": 3.71, "LDA": 3.7, "HSE06": 5.55}], "agreement": {"margin": 0.03, "all methods": {"on_each_member's_sign": {"agree": 3, "disagree": 0}, "on_each_pair's_order": {"agree": 2, "disagree": 1}}, "r²SCAN against r²SCAN+rVV10": {"on_each_member's_sign": {"agree": 3, "disagree": 0}, "on_each_pair's_order": {"agree": 2, "disagree": 0, "too_close_to_tell": 1}, "mean_difference": 0.00667, "mean_absolute_difference_as_percent_of_the_mean_size": 0.7, "mean_absolute_difference_in_changes_between_members_as_percent_of_their_mean_size": 50.0}, "PBEsol against r²SCAN+rVV10": {"on_each_member's_sign": {"agree": 3, "disagree": 0}, "on_each_pair's_order": {"agree": 2, "disagree": 0, "too_close_to_tell": 1}, "mean_difference": -0.723, "mean_absolute_difference_as_percent_of_the_mean_size": 16.0, "mean_absolute_difference_in_changes_between_members_as_percent_of_their_mean_size": 11.1}, "LDA against r²SCAN+rVV10": {"on_each_member's_sign": {"agree": 3, "disagree": 0}, "on_each_pair's_order": {"agree": 2, "disagree": 0, "too_close_to_tell": 1}, "mean_difference": -0.693, "mean_absolute_difference_as_percent_of_the_mean_size": 15.4, "mean_absolute_difference_in_changes_between_members_as_percent_of_their_mean_size": 50.0}, "HSE06 against r²SCAN+rVV10": {"on_each_member's_sign": {"agree": 3, "disagree": 0}, "on_each_pair's_order": {"agree": 2, "disagree": 0, "too_close_to_tell": 1}, "mean_difference": 1.11, "mean_absolute_difference_as_percent_of_the_mean_size": 24.6, "mean_absolute_difference_in_changes_between_members_as_percent_of_their_mean_size": 0.0}}}, {"quantity": "the barrier to uniform reversal by the tetragonal structure, in meV per formula unit", "methods_and_checks": ["DFT, from structures that the learned potential PET-MAD proposed. Each semilocal functional has its own relaxations, and any other method is a single point on those of r²SCAN+rVV10. A film is a bulk cell, strained from its own composition's stress-free polar phase. A barrier is its top over the starting state, so it leaves out the larger climb from any lower structure on the way. Barriers have no measured values. The nearest checks against measurements follow, for r²SCAN+rVV10. The steepest slope of a uniform reversal's energy against its polarisation, on the route where it's least, against the coercive fields along c of (111) HfO2 films with Ce, Y or Zr: 7.7 times as large on 5 values (mark 50%). This missed our marks. Films switch by nuclei and moving walls."], "members": [{"member": "-2%", "r²SCAN+rVV10": 89.2, "r²SCAN": 89.5, "PBEsol": 79.3, "LDA": 77.3, "HSE06": 79.3}, {"member": "0%", "r²SCAN+rVV10": 84.2, "r²SCAN": 81.0, "PBEsol": 78.3, "LDA": 81.2, "HSE06": 75.7}, {"member": "2%", "note": "No value, for a reason that its own record gives."}], "agreement": {"margin": 2.0, "all methods": {"on_each_member's_sign": {"agree": 2, "disagree": 0}, "on_each_pair's_order": {"agree": 0, "disagree": 1}}, "r²SCAN against r²SCAN+rVV10": {"on_each_member's_sign": {"agree": 2, "disagree": 0}, "on_each_pair's_order": {"agree": 1, "disagree": 0}, "mean_difference": -1.45, "mean_absolute_difference_as_percent_of_the_mean_size": 2.0, "mean_absolute_difference_in_changes_between_members_as_percent_of_their_mean_size": 70.0}, "PBEsol against r²SCAN+rVV10": {"on_each_member's_sign": {"agree": 2, "disagree": 0}, "on_each_pair's_order": {"agree": 0, "disagree": 0, "too_close_to_tell": 1}, "mean_difference": -7.9, "mean_absolute_difference_as_percent_of_the_mean_size": 9.1, "mean_absolute_difference_in_changes_between_members_as_percent_of_their_mean_size": 80.0}, "LDA against r²SCAN+rVV10": {"on_each_member's_sign": {"agree": 2, "disagree": 0}, "on_each_pair's_order": {"agree": 0, "disagree": 1}, "mean_difference": -7.45, "mean_absolute_difference_as_percent_of_the_mean_size": 8.6, "mean_absolute_difference_in_changes_between_members_as_percent_of_their_mean_size": 178.0}, "HSE06 against r²SCAN+rVV10": {"on_each_member's_sign": {"agree": 2, "disagree": 0}, "on_each_pair's_order": {"agree": 1, "disagree": 0}, "mean_difference": -9.2, "mean_absolute_difference_as_percent_of_the_mean_size": 10.6, "mean_absolute_difference_in_changes_between_members_as_percent_of_their_mean_size": 28.0}}}, {"quantity": "the barrier to uniform reversal across the cation planes, in meV per formula unit", "methods_and_checks": ["DFT, from structures that the learned potential PET-MAD proposed. Each semilocal functional has its own relaxations, and any other method is a single point on those of r²SCAN+rVV10. A film is a bulk cell, strained from its own composition's stress-free polar phase. A barrier is its top over the starting state, so it leaves out the larger climb from any lower structure on the way. Barriers have no measured values. The nearest checks against measurements follow, for r²SCAN+rVV10. The steepest slope of a uniform reversal's energy against its polarisation, on the route where it's least, against the coercive fields along c of (111) HfO2 films with Ce, Y or Zr: 7.7 times as large on 5 values (mark 50%). This missed our marks. Films switch by nuclei and moving walls."], "members": [{"member": "-2%", "r²SCAN+rVV10": 143.8, "r²SCAN": 156.0, "PBEsol": 143.1, "LDA": 141.1, "HSE06": 163.2}, {"member": "0%", "r²SCAN+rVV10": 168.2, "r²SCAN": 182.9, "PBEsol": 170.3, "LDA": 166.1, "HSE06": 199.2}, {"member": "2%", "r²SCAN+rVV10": 174.2, "r²SCAN": 197.8, "PBEsol": 174.7, "LDA": 160.3, "HSE06": 214.5}], "agreement": {"margin": 2.0, "all methods": {"on_each_member's_sign": {"agree": 3, "disagree": 0}, "on_each_pair's_order": {"agree": 2, "disagree": 1}}, "r²SCAN against r²SCAN+rVV10": {"on_each_member's_sign": {"agree": 3, "disagree": 0}, "on_each_pair's_order": {"agree": 3, "disagree": 0}, "mean_difference": 16.8, "mean_absolute_difference_as_percent_of_the_mean_size": 10.4, "mean_absolute_difference_in_changes_between_members_as_percent_of_their_mean_size": 37.5}, "PBEsol against r²SCAN+rVV10": {"on_each_member's_sign": {"agree": 3, "disagree": 0}, "on_each_pair's_order": {"agree": 3, "disagree": 0}, "mean_difference": 0.633, "mean_absolute_difference_as_percent_of_the_mean_size": 0.7, "mean_absolute_difference_in_changes_between_members_as_percent_of_their_mean_size": 9.2}, "LDA against r²SCAN+rVV10": {"on_each_member's_sign": {"agree": 3, "disagree": 0}, "on_each_pair's_order": {"agree": 2, "disagree": 1}, "mean_difference": -6.23, "mean_absolute_difference_as_percent_of_the_mean_size": 3.8, "mean_absolute_difference_in_changes_between_members_as_percent_of_their_mean_size": 38.8}, "HSE06 against r²SCAN+rVV10": {"on_each_member's_sign": {"agree": 3, "disagree": 0}, "on_each_pair's_order": {"agree": 3, "disagree": 0}, "mean_difference": 30.2, "mean_absolute_difference_as_percent_of_the_mean_size": 18.7, "mean_absolute_difference_in_changes_between_members_as_percent_of_their_mean_size": 68.8}}}, {"quantity": "the barrier on the lowest free path found, in meV per formula unit", "methods_and_checks": ["DFT, from structures that the learned potential PET-MAD proposed. Each semilocal functional has its own relaxations, and any other method is a single point on those of r²SCAN+rVV10. A film is a bulk cell, strained from its own composition's stress-free polar phase. A barrier is its top over the starting state, so it leaves out the larger climb from any lower structure on the way. On a free path the rows of atoms needn't reverse in step, so its barrier depends on the cell's size. The main method is r²SCAN+rVV10. The other methods have only the saddle that is highest in the main one. Barriers have no measured values. The nearest checks against measurements follow, for r²SCAN+rVV10. The steepest slope of a uniform reversal's energy against its polarisation, on the route where it's least, against the coercive fields along c of (111) HfO2 films with Ce, Y or Zr: 7.7 times as large on 5 values (mark 50%). This missed our marks. Films switch by nuclei and moving walls."], "members": [{"member": "-2%", "note": "Its own record lists a doubt. In PET-MAD the free path passes through a structure 51 meV per formula unit below both polar states. The barrier that is given counts from the start, and the climb out of that structure is larger.", "r²SCAN+rVV10": 33.7, "r²SCAN": 33.5, "PBEsol": 31.2, "LDA": 34.3, "HSE06": 35.6}, {"member": "0%", "r²SCAN+rVV10": 39.9, "r²SCAN": 40.8, "PBEsol": 36.5, "LDA": 38.4, "HSE06": 42.9}, {"member": "2%", "note": "Its rows are in step at its top. Its own record lists a doubt. In PET-MAD the free path passes through a structure 75 meV per formula unit below both polar states. The barrier that is given counts from the start, and the climb out of that structure is larger. On the free path HSE06 has only a point at the r²SCAN+rVV10 top, and is much lower there. Its own top may lie elsewhere on that path and be higher.", "r²SCAN+rVV10": 10.4, "r²SCAN": 4.2, "PBEsol": 8.8, "LDA": 16.7, "HSE06": 3.4}], "agreement": {"margin": 2.0, "all methods": {"on_each_member's_sign": {"agree": 3, "disagree": 0}, "on_each_pair's_order": {"agree": 3, "disagree": 0}}, "r²SCAN against r²SCAN+rVV10": {"on_each_member's_sign": {"agree": 3, "disagree": 0}, "on_each_pair's_order": {"agree": 3, "disagree": 0}, "mean_difference": -1.83, "mean_absolute_difference_as_percent_of_the_mean_size": 8.7, "mean_absolute_difference_in_changes_between_members_as_percent_of_their_mean_size": 24.1}, "PBEsol against r²SCAN+rVV10": {"on_each_member's_sign": {"agree": 3, "disagree": 0}, "on_each_pair's_order": {"agree": 3, "disagree": 0}, "mean_difference": -2.5, "mean_absolute_difference_as_percent_of_the_mean_size": 8.9, "mean_absolute_difference_in_changes_between_members_as_percent_of_their_mean_size": 6.1}, "LDA against r²SCAN+rVV10": {"on_each_member's_sign": {"agree": 3, "disagree": 0}, "on_each_pair's_order": {"agree": 3, "disagree": 0}, "mean_difference": 1.8, "mean_absolute_difference_as_percent_of_the_mean_size": 10.0, "mean_absolute_difference_in_changes_between_members_as_percent_of_their_mean_size": 26.4}, "HSE06 against r²SCAN+rVV10": {"on_each_member's_sign": {"agree": 3, "disagree": 0}, "on_each_pair's_order": {"agree": 3, "disagree": 0}, "mean_difference": -0.7, "mean_absolute_difference_as_percent_of_the_mean_size": 14.2, "mean_absolute_difference_in_changes_between_members_as_percent_of_their_mean_size": 33.9}}}, {"quantity": "the polarisation that reverses by the tetragonal structure, in μC/cm²", "methods_and_checks": ["DFT, from structures that the learned potential PET-MAD proposed. Each semilocal functional has its own relaxations, and any other method is a single point on those of r²SCAN+rVV10. A film is a bulk cell, strained from its own composition's stress-free polar phase. The nearest checks against measurements follow, for r²SCAN+rVV10. The polarisation by the tetragonal route, against spontaneous ones inferred from Y-doped HfO2 films: 12% off on 3 values (mark 20%). This met our marks. That polarisation, against √3 times the remanent one of (111) HfO2 films with Ce, Y or Zr: 2.1 times as large on 5 values (mark 20%); the changes are 46% off; 2 of 2 go the right way. This missed our marks. A remanent value counts only the part of a film that is polar and switches."], "members": [{"member": "-2%", "r²SCAN+rVV10": 59.3, "r²SCAN": 57.4, "PBEsol": 59.3, "LDA": 61.2}, {"member": "0%", "r²SCAN+rVV10": 52.6, "r²SCAN": 50.1, "PBEsol": 52.8, "LDA": 55.6}, {"member": "2%", "r²SCAN+rVV10": 43.5, "r²SCAN": 39.7, "PBEsol": 44.1, "LDA": 48.4}], "agreement": {"margin": 0.3, "all methods": {"on_each_member's_sign": {"agree": 3, "disagree": 0}, "on_each_pair's_order": {"agree": 3, "disagree": 0}}, "r²SCAN against r²SCAN+rVV10": {"on_each_member's_sign": {"agree": 3, "disagree": 0}, "on_each_pair's_order": {"agree": 3, "disagree": 0}, "mean_difference": -2.73, "mean_absolute_difference_as_percent_of_the_mean_size": 5.3, "mean_absolute_difference_in_changes_between_members_as_percent_of_their_mean_size": 12.0}, "PBEsol against r²SCAN+rVV10": {"on_each_member's_sign": {"agree": 3, "disagree": 0}, "on_each_pair's_order": {"agree": 3, "disagree": 0}, "mean_difference": 0.267, "mean_absolute_difference_as_percent_of_the_mean_size": 0.5, "mean_absolute_difference_in_changes_between_members_as_percent_of_their_mean_size": 3.8}, "LDA against r²SCAN+rVV10": {"on_each_member's_sign": {"agree": 3, "disagree": 0}, "on_each_pair's_order": {"agree": 3, "disagree": 0}, "mean_difference": 3.27, "mean_absolute_difference_as_percent_of_the_mean_size": 6.3, "mean_absolute_difference_in_changes_between_members_as_percent_of_their_mean_size": 19.0}}}, {"quantity": "the polarisation that reverses across the cation planes, in μC/cm²", "methods_and_checks": ["DFT, from structures that the learned potential PET-MAD proposed. Each semilocal functional has its own relaxations, and any other method is a single point on those of r²SCAN+rVV10. A film is a bulk cell, strained from its own composition's stress-free polar phase. The nearest checks against measurements follow, for r²SCAN+rVV10. The polarisation by the tetragonal route, against spontaneous ones inferred from Y-doped HfO2 films: 12% off on 3 values (mark 20%). This met our marks. That polarisation, against √3 times the remanent one of (111) HfO2 films with Ce, Y or Zr: 2.1 times as large on 5 values (mark 20%); the changes are 46% off; 2 of 2 go the right way. This missed our marks. A remanent value counts only the part of a film that is polar and switches."], "members": [{"member": "-2%", "r²SCAN+rVV10": 67.8, "r²SCAN": 68.9, "PBEsol": 67.8, "LDA": 68.1}, {"member": "0%", "r²SCAN+rVV10": 69.5, "r²SCAN": 71.3, "PBEsol": 69.2, "LDA": 68.6}, {"member": "2%", "r²SCAN+rVV10": 74.2, "r²SCAN": 77.0, "PBEsol": 73.4, "LDA": 71.0}], "agreement": {"margin": 0.3, "all methods": {"on_each_member's_sign": {"agree": 3, "disagree": 0}, "on_each_pair's_order": {"agree": 3, "disagree": 0}}, "r²SCAN against r²SCAN+rVV10": {"on_each_member's_sign": {"agree": 3, "disagree": 0}, "on_each_pair's_order": {"agree": 3, "disagree": 0}, "mean_difference": 1.9, "mean_absolute_difference_as_percent_of_the_mean_size": 2.7, "mean_absolute_difference_in_changes_between_members_as_percent_of_their_mean_size": 26.6}, "PBEsol against r²SCAN+rVV10": {"on_each_member's_sign": {"agree": 3, "disagree": 0}, "on_each_pair's_order": {"agree": 3, "disagree": 0}, "mean_difference": -0.367, "mean_absolute_difference_as_percent_of_the_mean_size": 0.5, "mean_absolute_difference_in_changes_between_members_as_percent_of_their_mean_size": 12.5}, "LDA against r²SCAN+rVV10": {"on_each_member's_sign": {"agree": 3, "disagree": 0}, "on_each_pair's_order": {"agree": 3, "disagree": 0}, "mean_difference": -1.27, "mean_absolute_difference_as_percent_of_the_mean_size": 2.1, "mean_absolute_difference_in_changes_between_members_as_percent_of_their_mean_size": 54.7}}}]}